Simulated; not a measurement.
{"formula": "FeMoO4", "space_group": "C2/m", "property": "a calculation that gave no result", "of": {"calculation": "the electrons' response", "settings": {"functional": "hse06"}}, "method": {"name": "the electrons' response in HSE06, for the crystal as relaxed in r²SCAN+U (U = 2.5 eV on Fe and 2.7 eV on Mo)", "program": "dft"}, "notes": ["The remaining notes are on the crystal's structure and ground state.", "In our tests on oxides, the gap in r²SCAN with a U missed measured ones by 0.5 eV on average, and was about as often too wide as too narrow.", "r²SCAN+U can choose the wrong magnetic order, or give one to a crystal that really has none."], "caution": "The crystal's structure or ground state is in some doubt; see the notes after the results.", "structure": {"cell": {"a": 10.35, "b": 9.374, "c": 7.111, "beta": 106.38}, "sites": [["Fe", "4g", 0, 0.1822, 0], ["Fe", "4i", 0.2042, 0, 0.3569], ["Mo", "4h", 0, 0.2483, 0.5], ["Mo", "4i", 0.2669, 0, 0.8995], ["O", "4i", 0.1406, 0, 0.0371], ["O", "4i", 0.1934, 0, 0.6436], ["O", "8j", 0.0428, 0.153, 0.3041], ["O", "8j", 0.1365, 0.3461, 0.0367], ["O", "8j", 0.139, 0.3549, 0.6068]], "relaxed_in": "r²SCAN+U (U = 2.5 eV on Fe and 2.7 eV on Mo)", "starting_structure": "a calculated one from the Materials Project"}, "ground_state": {"method": "r²SCAN+U", "program": "dft", "energy_above_hull_meV_per_atom": 19, "magnetic_order": "antiferromagnetic"}, "notes_on_the_results": {"notes": ["The hybrid's run starts from a semilocal one with whole bands filled, and that did not reach self-consistency, as can happen where it has no gap.", "The remaining notes are on the crystal's structure and ground state.", "Another structure of this formula, one built by analogy with a form of MnMoO₄, in space group P2/c, lies 11 meV per atom below the crystal."]}, "run_times": {"this_calculation": ["HSE06 single point (48 atoms, 9 k-points, spin-polarised): 16 min on 16 vCPUs (AMD EPYC).", "HSE06 DFPT permittivity and Born charges with their ground state, with its SCF unconverged, 2 runs (48 atoms, 9 k-points, spin-polarised): 2.0 to 3.8 min each on 32 vCPUs (AMD EPYC).", "Together these used 7.4 vCPU-hours."]}}